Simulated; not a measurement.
{"property": "capture of carriers at a defect's level", "host": "wurtzite ZnO", "formula": "ZnO", "space_group": "P6_3mc", "defect": "Ga on a site of Zn next to N on a site of O", "symbol": "Ga_Zn–N_O", "level": "(+1/0)", "series": ["Capture at the levels of Ga_Zn–N_O in wurtzite ZnO", "Capture at the (+1/0) level of Ga_Zn in wurtzite ZnO, alone and with a neighbouring defect", "Capture at the (+1/0) level of N_O in wurtzite ZnO, alone and with a neighbouring defect"], "method": "Every value is calculated by DFT, and not measured, in our plane-wave PAW DFT code. Each is under its method's name: the screened hybrid HSE06; DD-r²SCAN, which is r²SCAN with a share of 1/ε∞ = 0.229 of unscreened exact exchange; the middle-range hybrid HISS; or plain r²SCAN, whose gap is too narrow. The cell has 140 sites, on r²SCAN's lattice, with one mean-value k-point and smooth cutoffs centred on 510 eV (HSE06 and HISS) and 540 eV (DD-r²SCAN and r²SCAN). Each charge's start came from a search of many sites, shapes and spins in r²SCAN and HSE06, on an earlier build. HSE06 relaxed those starts. To find two states that a downhill path joins, one charge's structure is then given the other charge and relaxed. Each method relaxed both states at those spins, and followed each along the line through the minima, with closed shells kept unpolarised. Lower electronic states were searched for at both minima's structures, and not at the other points. The points take a looser SCF tolerance than the default, which moved a test's energy by under 0.2 meV. Where the carrier leaves its orbital on the defect, the difference of the two curves is extended as a straight line. Levels have Kumagai and Oba's correction (Phys. Rev. B 89, 195205), and count from that method's own band edges. The ions beyond the cell are added, as a second vibration that a point charge displaces, to the relaxation energies, Huang–Rhys factors, light, barriers and cross-sections. Cross-sections follow Alkauskas, Yan and Van de Walle (Phys. Rev. B 90, 075202), on each method's anharmonic curves. All take HSE06's electron–phonon coupling with the bands within 26 meV of the edge, uncorrected for the cell's charge, and a point charge's Sommerfeld factor at HSE06's harmonic mean mass. That analysis is by our own code. There is no spin–orbit coupling, dispersion term, vibrational entropy or narrowing of the gap by vibrations.", "lab_check": {"result": "This kind missed most of the marks that were set before it was compared with measurements. Only its levels passed. The figures are HSE06's, mostly for Si, Ge and GaN, and no gate oxide or silicon nitride was checked.", "levels": "Passed in HSE06 and DD-r²SCAN, and missed in the other two. 55 of 57 were found, and missed by 0.13 eV on average (10% of the gap), and by up to 0.67. DD-r²SCAN's missed by 0.13, HISS's by 0.18 and r²SCAN's by 0.28. Differences within a host missed by 0.14 eV, which is 90% of their mean size, though those over 0.2 eV had the right sign in 93% of pairs. The only three in oxides (Ga₂O₃ and ZnO) were all about 0.4 eV too shallow (34 to 71% of their depth). HSE06's gaps of GaN and AlN are 8% too narrow, and the other hybrids' 5 to 16% too wide. Oxides' gaps may be further off.", "relaxation_energies": "Missed. 20 were too large by 0.17 eV on average (53% of the measured mean), as an offset and not a factor, and the other hybrids' were larger still. In GaN about 0.07 eV of that comes from how the measured ones are defined. Changes within a host were good to 28%, and those over 0.1 eV had the right sign in 96% of pairs. Ten phonon energies were 37% too low, largely as they leave out the ions beyond the cell.", "light": "Missed. All 16 energies were too low, by 0.45 eV on average (17%; DD-r²SCAN's missed by 12% and HISS's by 11%) and by up to 1.3 in ZnO, though changes over 0.2 eV within a host all had the right sign. Ten widths in GaN were within 11% on average, but their order was unreliable.", "cross_sections": "Missed badly. 30 of 44 got a value. The 16 that release under three times their relaxation energy were off by a median factor of 10, and by up to 10⁵. The other 14 were off by a median factor of about 6,000, and by up to 10¹⁰ or more, nearly all too low, as were all 7 at attractive centres.", "barriers": "Missed. The cross-sections' own had a value for only 11, which missed by 0.02 eV on average, or as much as their size. Of the 16 classical barriers on the curves, 8 were under 0.1 eV, and the rest were 0.12 to 2.3 eV. So a high barrier or a small cross-section here doesn't show that the real capture is slow."}, "known_error": "A random sample, of 69 levels of 25 defects, was repeated in HSE06 in a cell about twice as large, at one k-point. In gaps over 2 eV the levels moved by 0.3% of the gap on average, the relaxation energies by 1.5% of their mean and the barriers by 5% of theirs. In narrower gaps those were 1.3%, 7% and 27%, the last mostly in a few cases. Cross-sections typically moved under twofold, but at worst by over 10⁵ (in Ge). By the later, fuller set of those repeats, about one in nine distances between the minima, and one in seven Huang–Rhys factors, moved by 10% or more. Searching 26 crossings in all coordinates changed their barriers by about 20% of their mean, and lowered 5 by over 0.1 eV. In a small cell, VASP's HSE06 repeated 172 sums of the two relaxation energies to 0.3% of their mean in the wider gaps, and to 0.5% in the narrower. In one more it ended in another electronic state, and was 55% higher. A barrier that rests on an extended curve is rough. Searching 61 defects again, with three times the random moves, found a lower state at 7 of their 183 stable charges (4%).", "definitions": "Q is the mass-weighted distance along the straight line from the higher charge's minimum (x = 0) to the lower's (x = 1). A charge's relaxation energy is its energy at the other's structure above its own minimum. Its phonon energy is from the cell's curvature along Q about that minimum, and its Huang–Rhys factor counts the phonons in its relaxation. A barrier on the curves is the least classical energy at which the two states meet, with the carrier at its band's edge. Tunnelling or a crossing off the line can make a real activation energy far lower, and a repulsive centre's field adds to it. Marcus's is (released − λ)²/4λ, for the mean relaxation energy λ, where the two are within twofold. A capture is inverted if it releases more than the final charge's relaxation energy. Light's energies are vertical ones, between the level and that band's edge. They're given where they lie in the gap and both charges keep the carrier on the defect, and don't show that it glows. A width is at half height, for a Gaussian. It takes one vibration along the line for all those in the cell, and so is narrower than they would give wherever soft and stiff ones both take part. A cross-section is for direct capture by many phonons alone, into one final structure, and is the coefficient over √(3kT/m), with the density-of-states mass. It leaves out capture through excited or hydrogen-like states, other vibrations, Auger capture and light, so a real one can be far larger. The carrier is taken to be in its band, though many oxides trap holes by themselves. A host's atom between the sites, with an empty site beside it, has sometimes just swung aside by about 1 Å, with its bonds whole. A small v is a vacancy.", "notes_with_values_in_HSE06_unless_they_name_another_method": ["Some of these results are doubtful; see the notes after them."], "band_gap_eV": {"HSE06": 2.54, "DD-r²SCAN": 3.35, "HISS": 3.46, "r²SCAN": 1.26}, "level_above_valence_band_eV": {"HSE06": 0.57, "DD-r²SCAN": 1.1, "HISS": 1.12, "r²SCAN": -0.08}, "distance_between_the_minima_u½Å": {"HSE06": 2.25, "DD-r²SCAN": 2.44, "HISS": 2.62, "r²SCAN": 1.41}, "longest_move_of_an_atom_Å": {"HSE06": 0.16, "DD-r²SCAN": 0.2, "HISS": 0.23, "r²SCAN": 0.08}, "part_of_each_relaxation_energy_from_ions_beyond_the_cell_eV": 0.21, "states": [{"charge": 1, "net_spin_μB": 1, "structure_in_HSE06": "One N lies on a 4-fold site of O, with 1 Ga at 1.90 Å and 3 Zn at 1.99 to 2.15 Å. One Ga lies on a 4-fold site of Zn, with 3 O at 1.87 to 1.88 Å and 1 N at 1.90 Å. Those two atoms are 1.90 Å apart.", "relaxation_is_a_rough_one_from_an_extended_curve_in": "r²SCAN", "relaxation_energy_eV": {"HSE06": 0.65, "DD-r²SCAN": 0.76, "HISS": 0.87, "r²SCAN": 0.35}, "phonon_energy_meV": {"HSE06": 27, "DD-r²SCAN": 27, "HISS": 27, "r²SCAN": 23}, "Huang_Rhys_factor": {"HSE06": 19.0, "DD-r²SCAN": 23.0, "HISS": 28.0, "r²SCAN": 9.0}}, {"charge": 0, "net_spin_μB": 0, "structure_in_HSE06": "One N lies on a 4-fold site of O, with 1 Ga at 1.84 Å and 3 Zn at 1.94 to 1.95 Å. One Ga lies on a 4-fold site of Zn, with 1 N at 1.84 Å and 3 O at 1.90 to 1.91 Å. Those two atoms are 1.84 Å apart.", "relaxation_energy_eV": {"HSE06": 0.83, "DD-r²SCAN": 0.96, "HISS": 1.11, "r²SCAN": 0.43}, "phonon_energy_meV": {"HSE06": 34, "DD-r²SCAN": 35, "HISS": 37, "r²SCAN": 31}, "Huang_Rhys_factor": {"HSE06": 21.0, "DD-r²SCAN": 24.0, "HISS": 27.0, "r²SCAN": 10.0}}], "electron_capture": {"reaction": "Ga_Zn–N_O(+1) + e⁻ → Ga_Zn–N_O(0)", "centre": "attractive", "energy_released_eV": {"HSE06": 1.97, "DD-r²SCAN": 2.25, "HISS": 2.34, "r²SCAN": 1.34}, "Marcus's_barrier_eV": {"HSE06": 0.51, "DD-r²SCAN": 0.57, "HISS": 0.46, "r²SCAN": 0.58}, "emitted_light_eV": {"HSE06": 1.14, "DD-r²SCAN": 1.3, "HISS": 1.23, "r²SCAN": 0.91}, "its_width_at_0_K_eV": {"HSE06": 0.44, "DD-r²SCAN": 0.47, "HISS": 0.5, "r²SCAN": 0.36}, "absorbed_light_that_frees_the_carrier_eV": {"DD-r²SCAN": 3.01, "HISS": 3.21}, "doubts_on_the_cross_section": "With the coupling at Ga_Zn–N_O(+1) instead, HSE06 gives 2.4e-20 cm². An attractive centre often captures much faster through its hydrogen-like states.", "direct_multiphonon_cross_section_at_300_K_cm²": {"HSE06": 6.1e-19, "DD-r²SCAN": 1.9e-19, "HISS": 1.3e-18, "r²SCAN": 6.7e-19}, "its_range_among_the_hybrids_in_decades": 0.8, "in_HSE06": {"coupling_eV_per_u½Å": 0.0072, "coupling_taken_at": "Ga_Zn–N_O(0)", "Sommerfeld_factor_at_300_K": 8.9, "coefficient_at_300_K_cm³_per_s": 1.4e-11, "cross_section_cm²": {"150 K": 7.9e-20, "450 K": 3.1e-18}, "its_activation_energy_near_300_K_eV": 0.1}}, "hole_capture": {"reaction": "Ga_Zn–N_O(0) + h⁺ → Ga_Zn–N_O(+1)", "centre": "neutral", "energy_released_eV": {"HSE06": 0.57, "DD-r²SCAN": 1.1, "HISS": 1.12, "r²SCAN": -0.08}, "barrier_rests_on_an_extended_curve_in": "DD-r²SCAN and HISS", "barrier_on_the_curves_eV": {"HSE06": 0.0, "DD-r²SCAN": 0.05, "HISS": 0.03}, "Marcus's_barrier_eV": {"HSE06": 0.01, "DD-r²SCAN": 0.02, "HISS": 0.0, "r²SCAN": 0.14}, "emitted_light_eV": {"DD-r²SCAN": 0.34, "HISS": 0.25}, "absorbed_light_that_frees_the_carrier_eV": {"HSE06": 1.4, "DD-r²SCAN": 2.05, "HISS": 2.24, "r²SCAN": 0.35}, "direct_multiphonon_cross_section_at_300_K_cm²": {"HSE06": 4.5e-15, "DD-r²SCAN": 1.6e-15, "HISS": 3.3e-15, "r²SCAN": 5.3e-18}, "its_range_among_the_hybrids_in_decades": 0.4, "in_HSE06": {"coupling_eV_per_u½Å": 0.016, "coupling_taken_at": "Ga_Zn–N_O(+1)", "Sommerfeld_factor_at_300_K": 1.0, "coefficient_at_300_K_cm³_per_s": 4e-08, "cross_section_cm²": {"150 K": 7.2e-15, "450 K": 3.2e-15}, "its_activation_energy_near_300_K_eV": -0.02}}, "agreement_between_methods": {"the_level_lies": {"in the gap's lower half": "HSE06, DD-r²SCAN and HISS", "outside the gap": "r²SCAN"}, "the_lower_barrier_on_the_curves_is": {"the hole's": "HSE06, DD-r²SCAN, HISS and r²SCAN"}, "the_electron's_capture_is": {"inverted": "HSE06, DD-r²SCAN, HISS and r²SCAN"}, "the_hole's_capture_is": {"not inverted": "HSE06 and r²SCAN", "inverted": "DD-r²SCAN and HISS"}, "range_of_λ_among_the_hybrids_as_percent_of_its_mean": 30}, "atoms_in_HSE06": {"orbital_that_takes_the_carrier": "By Löwdin's projections at x = 0.5 and one k-point, which can make like atoms differ, it has 59% on N1 (mostly p), 6% on Zn3 (mostly d) and 6% on O5 (mostly p), and 3% on the half of the atoms that is furthest from the defect.", "bonds_and_near_distances_that_change_most_Å_from_+1_to_0": ["Zn3–N1 2.149 → 1.950", "Zn3–O7 1.930 → 1.999", "Zn3–O6 1.932 → 1.999", "O5–Zn3 1.946 → 2.010", "Zn2–N1 2.002 → 1.942", "O5–Zn4 2.028 → 1.969"], "columns": "atom | place at x = 0, in Å from the defect's middle | move to x = 1, in Å | moments at x = 0 and 1, in μB | Bader charges likewise", "nearest_atoms": ["N1 | 0.00 0.91 -0.28 | -0.01 0.01 -0.05 | 0.62 0.00 | -1.24 -1.59", "Ga1 | 0.00 -0.91 0.28 | 0.00 0.08 -0.02 | 0.02 0.00 | 1.87 1.84", "O1 | 1.53 -1.79 -0.31 | -0.01 0.00 0.00 | 0.00 0.00 | -1.32 -1.32", "O2 | -1.54 -1.80 -0.31 | 0.01 0.00 0.00 | 0.00 0.00 | -1.32 -1.32", "O3 | 0.00 -0.91 2.16 | 0.00 -0.01 0.01 | 0.01 0.00 | -1.32 -1.32", "Zn1 | 1.64 1.91 0.23 | -0.07 -0.02 0.02 | 0.03 0.00 | 1.28 1.25", "Zn2 | -1.65 1.92 0.22 | 0.07 -0.03 0.04 | 0.04 0.00 | 1.28 1.25", "Zn3 | -0.01 1.04 -2.42 | 0.01 -0.05 0.15 | 0.08 0.00 | 1.30 1.25", "O4 | -1.61 1.91 2.20 | -0.03 0.02 0.07 | 0.04 0.00 | -1.29 -1.31", "O5 | 0.00 -0.84 -2.90 | 0.00 -0.04 -0.09 | 0.05 0.00 | -1.29 -1.31", "O6 | 1.62 1.93 -2.95 | -0.01 -0.01 -0.04 | 0.02 0.00 | -1.30 -1.31", "O7 | -1.64 1.93 -2.96 | 0.02 -0.01 -0.03 | 0.01 0.00 | -1.30 -1.31", "Zn4 | 0.00 -0.87 -4.93 | 0.00 0.00 -0.03 | 0.00 0.00 | 1.31 1.31"]}, "curves_in_HSE06": {"columns": "x | Q in u½Å | the cell's energy in eV above its own minimum, of Ga_Zn–N_O(+1) | of Ga_Zn–N_O(0). Brackets mark a point that the curve leaves out, as one charge's electrons are changing their state there or before it, and a dash one that wasn't obtained.", "points": ["-2.52 | -5.66 | 2.587 | (5.695)", "-1.82 | -4.09 | 1.389 | 4.043", "-1.17 | -2.64 | 0.591 | 2.586", "-0.56 | -1.25 | 0.136 | 1.414", "0.00 | 0.00 | 0.000 | 0.617", "0.25 | 0.56 | 0.028 | 0.356", "0.50 | 1.12 | 0.113 | 0.163", "0.75 | 1.68 | 0.253 | 0.042", "1.00 | 2.25 | 0.443 | 0.000", "1.46 | 3.28 | (0.857) | 0.155", "1.90 | 4.26 | – | 0.623", "2.32 | 5.21 | – | 1.427", "2.73 | 6.14 | – | 2.635"]}, "host_crystal": {"primitive_cell_Å": ["3.2354 0.0000 0.0000", "-1.6177 2.8020 0.0000", "0.0000 0.0000 5.2115"], "supercell_matrix": [[2, 4, -1], [1, -3, -1], [-4, -3, -1]], "nearest_image_Å": 12.4, "means_over_directions_in_r²SCAN": {"optical_permittivity": 4.36, "static_permittivity": 9.08, "mean_longitudinal_optical_phonon_meV": 70}, "masses_of_one_band_and_valley_in_HSE06": {"electron": {"density_of_states": 0.25, "harmonic_mean": 0.25}, "hole": {"density_of_states": 1.7, "harmonic_mean": 0.7}}}, "notes_on_the_results": {"notes_with_values_in_HSE06_unless_they_name_another_method": ["In r²SCAN the level lies outside the gap, so one of the two charges would give up its carrier to a band."]}, "run_times": ["HSE06 relaxation and search for lower electronic states in our DFT code, 3 runs (140 atoms): 18 to 39 s each on one H100.", "HSE06 in our DFT code: both charges' relaxations, the points of both curves, and the searches for lower electronic states (140 atoms): 236 s on one H100.", "HSE06 relaxation of the perfect supercell, and band edges in the primitive cell, in our DFT code (140 atoms): 13 s on one H200.", "HSE06 electron–phonon couplings with the band edges in our DFT code (140 atoms): 132 s on one H100.", "DD-r²SCAN in our DFT code: both charges' relaxations, the points of both curves, and the searches for lower electronic states (140 atoms): 235 s on one H100.", "DD-r²SCAN relaxation of the perfect supercell, and band edges in the primitive cell, in our DFT code (140 atoms): 17 s on one H200.", "HISS in our DFT code: both charges' relaxations, the points of both curves, and the searches for lower electronic states (140 atoms): 266 s on one H100.", "HISS relaxation of the perfect supercell, and band edges in the primitive cell, in our DFT code (140 atoms): 26 s on one H200.", "r²SCAN in our DFT code: both charges' relaxations, the points of both curves, and the searches for lower electronic states (140 atoms): 848 s on 32 vCPUs (Intel Xeon 6975P-C).", "r²SCAN relaxation of the perfect supercell, and band edges in the primitive cell, in our DFT code (140 atoms): 12 s on 32 vCPUs (AMD EPYC)."]}